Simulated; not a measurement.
{"formula": "KBePO4", "space_group": "Pna2_1", "property": "spin–orbit splittings at the band edges", "method": {"name": "r²SCAN with spin–orbit coupling", "program": "dft", "known_error": "In our tests on 11 semiconductors with no atom heavier than tellurium, r²SCAN's split-off energies were typically 5% under the measured ones (in Carrier and Wei, arXiv:cond-mat/0403409), while its gaps are usually too narrow, and its spin splittings have had only one test against measurement (Sakano et al., arXiv:1205.3005)."}, "notes": ["The bands, and so the gap, were made self-consistent with spin–orbit coupling, with no atom moved.", "The remaining notes are on the crystal's structure and ground state.", "The gap in r²SCAN is typically 20 to 30% too narrow, by our tests."], "values": {"r²SCAN_gap_without_the_coupling_eV": 6.07, "r²SCAN_gap_with_the_coupling_eV": 6.07, "valence_top_at": "Γ", "conduction_bottom_at": "Γ", "valence_spin_splitting_meV": 0, "valence_spin_splitting_coefficient_α_eV_Å": "under 0.05", "conduction_spin_splitting_meV": 0, "conduction_spin_splitting_coefficient_α_eV_Å": "under 0.05"}, "structure": {"cell": {"a": 8.342, "b": 8.503, "c": 4.93}, "sites": [["K", "4a", 0.0019, 0.2133, 0], ["Be", "4a", 0.1836, 0.4113, 0.5112], ["P", "4a", 0.191, 0.5813, 0.0126], ["O", "4a", 0.009, 0.5914, 0.0126], ["O", "4a", 0.241, 0.2388, 0.6096], ["O", "4a", 0.2474, 0.043, 0.2255], ["O", "4a", 0.2486, 0.4513, 0.2085]], "relaxed_in": "r²SCAN", "starting_structure": "a measured one from the Crystallography Open Database"}, "ground_state": {"method": "r²SCAN", "program": "dft", "energy_above_hull_meV_per_atom": 0, "magnetic_order": "none"}, "notes_on_the_results": {"notes": ["Without the coupling, neither edge is a threefold level that lies clear of the other bands, so no split-off energy is given.", "Spins at the valence edge: the band's two branches lie within 1 meV of each other. Near Γ they have no splitting that is linear in k, or one with a coefficient under 0.05 eV Å. The fit gives about 0.010, which is too small to be resolved here.", "Spins at the conduction edge: the band's two branches lie within 1 meV of each other. Near Γ they have no splitting that is linear in k, or one with a coefficient under 0.05 eV Å."]}, "run_times": {"this_property": ["r²SCAN+SOC single point with band energies (28 atoms, 24 k-points, with a search for the band edges over many further k-points): 1.8 min on 16 vCPUs (AMD EPYC)."]}}